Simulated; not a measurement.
{"formula": "Sb2Te2S", "space_group": "R-3m", "property": "point defect", "of": {"defect": "interstitial Sb"}, "method": {"name": "HSE06 supercell at one k-point, with the atoms held where r²SCAN+rVV10 left them after a search in PBEsol, and corrected for its size", "program": "VASP 6.6.1, with our DFT code for the band gap and the permittivities, and pydefect 0.10.1 for the correction", "known_error": "This sort of defect wasn't checked systematically, but donors' levels deeper than 0.1 eV were 0.3 eV from measured ones on average, and anion vacancies' 0.5 eV."}, "notes": ["Only its likeliest places were calculated, so a lower one may have been missed. Only the nearest neighbours are listed, so longer bonds may be left out.", "A shallow level's depth isn't the hybrid's own, since the model takes its mass and permittivity from the study in r²SCAN.", "The remaining notes are on the crystal's structure and ground state.", "Without spin–orbit coupling, a narrow gap in r²SCAN+rVV10 of a compound of Sb, Te, Hg or Tl can be too wide as well as too narrow.", "With spin–orbit coupling a gap in r²SCAN+rVV10 is usually too narrow, so it needn't be nearer the real one than the gap without."], "caution": "Some of these results are doubtful; see the notes after them.", "structure": {"cell": {"a": 4.156, "c": 30.055}, "sites": [["Sb", "6c", 0, 0, 0.3887], ["Te", "6c", 0, 0, 0.2199], ["S", "3a", 0, 0, 0]], "relaxed_in": "r²SCAN+rVV10", "starting_structure": "a calculated one from the Alexandria database"}, "values": {"host_band_gap_eV": 0.46, "stable_charges": [3, 2, 1, 0], "further_charges_may_be_stable": true, "transition_levels": [{"charges": "+3/+2", "above_valence_band_eV": 0.46, "below_conduction_band_eV": 0.0, "kind": "shallow donor"}, {"charges": "+2/+1", "above_valence_band_eV": 0.46, "below_conduction_band_eV": 0.0, "kind": "shallow donor"}, {"charges": "+1/0", "above_valence_band_eV": 0.46, "below_conduction_band_eV": 0.0, "kind": "shallow donor"}]}, "ground_state": {"method": "r²SCAN+rVV10", "program": "our DFT code", "energy_above_hull_meV_per_atom": 2, "magnetic_order": "none"}, "notes_on_the_results": {"notes": ["Charges from +3 to +1 were calculated, in a supercell of 50 atoms whose images lie 11.0 Å apart. There, at one mean-value k-point, away from Γ, VASP relaxed 13 defect structures with PBEsol, and then, with r²SCAN+rVV10, the best at each charge that the defect held. A relaxation stops, often at its first step in the second functional, once it is predicted to gain under 4 meV more in the first or 8 meV in the second, and that gain is counted. One that runs out of steps may have up to 50 meV left. The size correction (after Kumagai and Oba) uses a static permittivity of 17 to 156 by axis, from our DFT code's perturbation theory with r²SCAN. That functional gives this crystal a direct gap of only 0.30 eV, so the permittivity is a rough one, from a coarse k-mesh that avoids the points of high symmetry.", "VASP then ran HSE06 on three of the defect's structures and on the perfect cell, with the atoms held. Those are the states that were stable in r²SCAN or might become so, and the hybrid hasn't tested any other charge. The valence-band top is the perfect cell's highest level, moved by r²SCAN's step from its k-point to the true top, and the gap of 0.5 eV is HSE06's by our DFT code. Spin–orbit coupling is left out, and may narrow that gap by up to a few tenths of an eV.", "As the Fermi level rises through the gap, the defect's charge goes from +3 to +2, then +1, then 0. (+3/+2) is shallow: no deeper state of its electron was found, and a hydrogen-like model with a calculated band mass of 0.14 free-electron masses binds it by under 0.01 eV. (+2/+1) is shallow: no deeper state of its electron was found, and a hydrogen-like model with a calculated band mass of 0.14 free-electron masses binds it by under 0.01 eV. (+1/0) is shallow: no supercell had that charge, and a hydrogen-like model with a calculated band mass of 0.14 free-electron masses binds it by under 0.01 eV. No negative state was found to be stable in the gap.", "Counting from the valence-band top, the study from r²SCAN+rVV10's energies, in the same gap, has (+3/+2) shallow, under 0.01 eV from the conduction-band bottom by a hydrogen-like model; (+2/+1) shallow, under 0.01 eV from the conduction-band bottom by a hydrogen-like model; (+1/0) shallow, under 0.01 eV from the conduction-band bottom by a hydrogen-like model.", "At a charge of +3, it has 6 Te at 2.99 Å and 2 Sb at 3.59 Å.", "No run was made at a charge of 0, so a deeper state there isn't ruled out. No run was made at a negative charge, since the search stops where PBEsol shows no level of the defect's own for more electrons, so such a state isn't ruled out. The search stops at a charge of +3, though the defect has more electrons to lose. So a level may be missing where the Fermi level is low."]}, "run_times": {"this_property": ["Our DFT code, r²SCAN single point, 2 runs (5 atoms): 6 s (100 k-points) and 8 s (338 k-points) on 4 vCPUs (AMD EPYC).", "Our DFT code, r²SCAN single point with band energies, 4 runs (5 atoms): from 4 s (121 k-points, bands at 4 k-points) to 7 s (169 k-points, bands at 88 k-points) on 4 vCPUs (AMD EPYC), summing to 23 s.", "Our DFT code, HSE06 single point with band energies (5 atoms, 100 k-points, bands at 4 k-points): 38 s on 16 vCPUs (AMD EPYC).", "Our DFT code, r²SCAN DFPT permittivity and Born charges with their ground state (5 atoms, 64 k-points): 3.6 min on 4 vCPUs (AMD EPYC).", "Our DFT code, r²SCAN DFPT Γ-point phonons with their ground state (5 atoms, 64 k-points): 7.0 min on 4 vCPUs (AMD EPYC).", "pydefect, finite-size charge corrections, 18 runs: 2 to 4 s each on 4 vCPUs, summing to 52 s.", "Its runs, timed or not, include those on the perfect crystal, and the semilocal search for the defect's structures."]}}